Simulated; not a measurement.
{"formula": "SrPdSb", "space_group": "I4_1md", "property": "Mössbauer parameters", "of": {"nucleus": "121Sb"}, "method": {"name": "r²SCAN+rVV10", "program": "dft", "known_error": "In our tests its isomer shifts missed 16 measured ones by 0.5 mm/s on average, and its quadrupole couplings missed 83 measured ones of various elements, three of them Sb's, by 10% in the median."}, "notes": ["The parameters are for atoms at rest. Velocities are for the γ ray of 37.13 keV. The coupling is eQVzz, for the ground level's tabulated quadrupole moment Q of −543 mb (Stone, IAEA, INDC(NDS)-0833, 2021).", "The isomer shift is against InSb, from the density at the nucleus by a straight line that is fitted to the measured shifts of 16 sites. In our tests that line put InSb itself at +0.47 mm/s, and not at zero. How well it ranks similar crystals hasn't been tested.", "Spin–orbit coupling is left out, which can move the gradients at and beside Sb. In our tests it moved some heavy elements' by next to nothing, and Bi's in Bi₂Se₃ by over half."], "caution": "Some of these results are doubtful; see the notes after them.", "values": {"sites": {"Sb": {"isomer_shift_mm_per_s": 1.41, "quadrupole_coupling_mm_per_s": 1.31, "Vzz_1e21_V_per_m2": -2.98, "asymmetry": 0.66, "Vzz_axis": "at right angles to c"}}}, "structure": {"cell": {"a": 4.499, "c": 15.838}, "sites": [["Sr", "4a", 0, 0, 0], ["Pd", "4a", 0, 0, 0.4178], ["Sb", "4a", 0, 0, 0.583]], "relaxed_in": "r²SCAN+rVV10", "starting_structure": "a calculated one from the Alexandria database"}, "ground_state": {"method": "r²SCAN+rVV10", "program": "dft", "energy_above_hull_meV_per_atom": 0, "magnetic_order": "none"}, "notes_on_the_results": {"notes": ["At Sb, a coarser mesh of k-points changes the quadrupole coupling by 0.14 mm/s.", "By Löwdin's projections, Sb's valence shell holds 1.47 s and 3.72 p electrons, of which the p orbital along the axis of Vzz holds 1.30 electrons, and the two across it 1.21 each on average. These counts move charge from anions to cations, so they compare only between sites with like neighbours, and to about 0.03 electron. In our tests an imbalance of under 0.2 electron followed the gradient poorly. In a few test crystals an s electron was worth about −19 mm/s of shift, and a p electron +1."]}, "run_times": {"this_property": ["r²SCAN+rVV10 single point with electric field gradients (6 atoms, 2,700 k-points): 11 s on 16 vCPUs (AMD EPYC).", "r²SCAN+rVV10 single point with electric field gradients (6 atoms, 1,125 k-points): 45 s on 4 vCPUs (Intel Xeon).", "r²SCAN+rVV10 single point (6 atoms, 576 k-points): 43 s on 4 vCPUs (Intel Xeon).", "Together these used 8.8 vCPU-minutes."]}}